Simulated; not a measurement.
{"formula": "BaMn(SO4)2", "space_group": "C2/m", "property": "effective masses", "method": {"name": "r²SCAN+U without spin–orbit coupling or phonons, as the bare bands' conductivity masses, averaged over each edge's carriers at 300 K", "program": "The DFT code and BoltzTraP2 26.3.1"}, "notes": ["A carrier's mass is the harmonic mean over directions.", "The distance to the next band is the least at one k-point, among the states within 0.1 eV of the edge.", "The masses are averaged over magnetic domains.", "The moments are held in their order, which a real crystal may have lost at 300 K. Another order, even of nearly the same energy, can halve or double a heavy mass.", "Values are capped at 50 mₑ. A heavier mass is only rough, and the interpolation's noise can make it far too light.", "These masses can depend strongly on the U, and with the same U two codes differed by a quarter in one of our tests. Real carriers in such a crystal may hop as small polarons, which are left out.", "The remaining notes are on the crystal's structure and ground state.", "In our tests on oxides of divalent Mn or Ni, the gap in r²SCAN with a U was mostly too narrow, by up to 1.8 eV.", "r²SCAN+U can choose the wrong magnetic order, or give one to a crystal that really has none."], "caution": "Some of these results are doubtful; see the notes after them.", "values": {"electron_mass_mₑ": 0.61, "electron_masses_by_direction_mₑ": {"at 16° from [101]": 0.58, "at 13° from [10−1]": 0.61, "along b": 0.65}, "electron_density_of_states_mass_mₑ": 0.6, "effective_density_of_conduction_states_at_300_K_per_cm3": 1.2e+19, "distance_to_the_next_conduction_band_of_its_spin_eV": 0.42, "hole_mass_mₑ": 7.3, "hole_masses_by_direction_mₑ": {"along a": 3.5, "along b": 8.3, "normal to the ab plane": "over 50"}, "hole_density_of_states_mass_mₑ": 9.3, "effective_density_of_valence_states_at_300_K_per_cm3": 7.1e+20, "distance_to_the_next_valence_band_of_its_spin_eV": 0.11}, "structure": {"cell": {"a": 8.361, "b": 5.307, "c": 7.933, "beta": 94.72}, "sites": [["Ba", "2a", 0, 0, 0], ["Mn", "2c", 0, 0, 0.5], ["S", "4i", 0.3738, 0, 0.7182], ["O", "4i", 0.2461, 0, 0.5821], ["O", "4i", 0.3136, 0, 0.8896], ["O", "8j", 0.0245, 0.2717, 0.2947]], "relaxed_in": "r²SCAN+U (U = 1.7 eV on Mn)", "starting_structure": "a guess, made by putting other elements into a structure that a learned potential had relaxed, and scaling its cell"}, "ground_state": {"method": "r²SCAN+U", "program": "dft", "energy_above_hull_meV_per_atom": 19, "magnetic_order": "antiferromagnetic"}, "notes_on_the_results": {"notes": ["Holes: 3.49 mₑ along a, 8.35 along b and 260 normal to the ab plane, with a harmonic mean of 7.32. Their density-of-states mass, with all bands and valleys, is 9.30 mₑ. At the edge's own wavevector, the next band of its spin lies 0.27 eV lower. Among the states within 0.1 eV of the edge, that vertical distance falls to about 0.11 eV.", "The magnetic cell is twice as large as the crystal's primitive cell. That folds the bands, so the next band can be the same one, brought from another wavevector."], "on_the_method": {"known_error": "We have no test on magnets or on bands as narrow as its holes', whose masses depend strongly on the functional and the U, and whose real carriers often hop as small polarons."}}, "run_times": {"this_property": ["r²SCAN+U single point with band energies, 5 runs (24 atoms, 120 k-points, spin-polarised): from 57 s to 2.1 min (both of those: bands at 320 k-points) on 16 vCPUs (AMD EPYC), summing to 6.7 min.", "BoltzTraP2, band interpolation and Boltzmann transport (24 atoms, 6 bands, 524 irreducible k-points): 12 s on 4 vCPUs (AMD EPYC).", "Together these used 1.8 vCPU-hours."]}}